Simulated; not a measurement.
{"formula": "Cu2CdSnS4", "space_group": "I-42m", "property": "self-trapping of a carrier as a small polaron", "of": {"carrier": "electron"}, "method": {"name": "r²SCAN supercell at one k-point, searched from several distortions in PBEsol, with the carrier's self-interaction avoided by taking its energy from an orbital of the distorted, neutral cell and its forces from a run with a twentieth of it, and corrected for the cell's size", "program": "VASP 6.6.1, with our DFT code for the permittivities, and pydefect 0.10.1 for the correction", "known_error": "In 34 cases in oxides and halides, of which only three were free holes, it agreed with measurement on whether a carrier traps itself."}, "notes": ["A starting distortion around a single atom was calculated for Sn, and for no other element.", "The values leave out spin–orbit coupling.", "The remaining notes are on the crystal's structure and ground state.", "r²SCAN puts Cu's and Ag's filled d levels too high, so such a compound's gap is typically 0.6 to 1.1 eV too narrow, and can close."], "structure": {"cell": {"a": 5.582, "c": 10.882}, "sites": [["Cu", "4d", 0, 0.5, 0.25], ["Cd", "2a", 0, 0, 0], ["Sn", "2b", 0, 0, 0.5], ["S", "8i", 0.2416, 0.2416, 0.3603]], "relaxed_in": "r²SCAN", "starting_structure": "a calculated one from the Materials Project"}, "values": {"trapping_energy_eV": 0.0}, "ground_state": {"method": "r²SCAN", "program": "our DFT code", "energy_above_hull_meV_per_atom": 6, "magnetic_order": "none"}, "notes_on_the_results": {"notes": ["The supercell has 48 atoms, and its images lie 10.4 Å apart. In that cell, at one mean-value k-point, away from Γ, VASP relaxed one starting distortion with PBEsol, and then with r²SCAN the lowest that stayed localised. In r²SCAN, at that k-point, the undistorted cell's lowest empty orbital is 57% on S, 22% on Sn, 14% on Cu and 7% on Cd, counting only what lies within spheres about the atoms, which would miss much of it if it is s-like.", "No self-trapped electron was found. Held on and around one Sn (one with 4 S neighbours), it costs 0.65 eV more than a free electron at the conduction-band bottom, and is on the verge of spreading out. So the trapping energy is given as 0. A large polaron, wider than the cell, isn't ruled out."]}, "run_times": {"this_property": ["Our DFT code, r²SCAN DFPT permittivity and Born charges with their ground state (8 atoms, 75 k-points): 9.0 min on 4 vCPUs (AMD EPYC).", "Our DFT code, r²SCAN DFPT Γ-point phonons with their ground state (8 atoms, 75 k-points): 8.0 min on 16 vCPUs (AMD EPYC).", "pydefect, finite-size charge corrections, 2 runs: 3 to 4 s each on 4 vCPUs (AMD EPYC)."]}}